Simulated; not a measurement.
{"formula": "SrNiBi3", "space_group": "Pmn2_1", "property": "electric field gradients and quadrupole couplings", "method": {"name": "r²SCAN+rVV10", "program": "our DFT code", "known_error": "In our tests on 74 crystals, 83 quadrupole couplings of various elements lay typically 10% from the measured ones, and within 25% four times in five, though small ones can be far off."}, "notes": ["The gradients are for atoms at rest. Vzz is the tensor's principal value of largest size. A coupling is the size of eQVzz/h, for the isotope's tabulated quadrupole moment Q (Stone, IAEA, INDC(NDS)-0833, 2021, and for Bi arXiv:2503.19488). A site's number counts its element's sites in the structure's order. The gradients are calculated with harder PAW data than usual, which can change the gradients at elements other than Bi by about a tenth.", "Spin–orbit coupling is left out, which can move the gradients at and beside Bi. In our tests it moved some heavy elements' by next to nothing, and Bi's in Bi₂Se₃ by over half.", "The gradient at Ni is less sure than the known error says. In our repeats of gradients over 0.3 × 10²¹ V/m² that passed our other checks, our DFT code's and VASP's sizes differed by over a quarter at 17 of 48 sites of Ni and 12 of 44 of Ir, against 4% of all others."], "caution": "Some of these results are doubtful; see the notes after them.", "values": {"sites": {"Sr": {"Vzz_1e21_V_per_m2": 2.88, "asymmetry": 0.79, "isotope": "87Sr", "quadrupole_coupling_size_MHz": 21.3, "highest_NQR_line_MHz": 3.36}, "Ni": {"Vzz_1e21_V_per_m2": -2.92, "asymmetry": 0.04, "isotope": "61Ni", "quadrupole_coupling_size_MHz": 11.5, "highest_NQR_line_MHz": 5.73}, "Bi1": {"Vzz_1e21_V_per_m2": 77.4, "asymmetry": 0.24, "Vzz_axis": "at 73° to its shortest bond (to Ni)", "isotope": "209Bi", "quadrupole_coupling_size_MHz": 790, "highest_NQR_line_MHz": 131}, "Bi2": {"Vzz_1e21_V_per_m2": 41.8, "asymmetry": 0.86, "Vzz_axis": "at 85° to its shortest bond (to Ni)", "isotope": "209Bi", "quadrupole_coupling_size_MHz": 426, "highest_NQR_line_MHz": 66.6}}}, "structure": {"cell": {"a": 6.941, "b": 6.379, "c": 6.279}, "sites": [["Sr", "2a", 0, 0.1437, 0], ["Ni", "2a", 0, 0.5984, 0.2535], ["Bi", "2a", 0, 0.8857, 0.5398], ["Bi", "4b", 0.2443, 0.3452, 0.453]], "relaxed_in": "r²SCAN+rVV10", "starting_structure": "a calculated one from the Alexandria database"}, "ground_state": {"method": "r²SCAN+rVV10", "program": "our DFT code", "energy_above_hull_meV_per_atom": 79, "magnetic_order": "none"}, "notes_on_the_results": {"notes": ["By Löwdin's projections, Bi1's p orbital along the axis of Vzz holds 0.93 electrons, and the two across it 1.25 each on average; Bi2's p orbital along the axis of Vzz holds 0.99 electrons, and the two across it 1.15 each on average. These counts move charge from anions to cations, so they compare only between sites with like neighbours, and to about 0.03 electron. In our tests such counts followed large changes of a gradient, but not always those of about 10%.", "At Sr and Ni, a coarser mesh of k-points may change the gradient by up to a quarter, or by 0.04 × 10²¹ V/m² where it is small.", "Where the asymmetry is near 1, Vzz's sign and axis say little."]}, "run_times": {"this_property": ["Our DFT code, r²SCAN+rVV10 single point with electric field gradients, 2 runs (10 atoms, 800 eV cutoff): 72 s (686 k-points) and 3.7 min (1,440 k-points) on 16 vCPUs (AMD EPYC).", "Our DFT code, r²SCAN+rVV10 single point (10 atoms, 336 k-points): 27 s on 16 vCPUs (AMD EPYC).", "Together these used 86 vCPU-minutes."]}}